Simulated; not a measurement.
{"formula": "C8H12Cu2O8P2", "space_group": "P2_1/c", "property": "band gap and magnetic moments under pressure", "method": {"name": "r²SCAN+rVV10, from cells of slightly less and more volume with the shape and atoms relaxed, at 0 K", "program": "dft", "known_error": "In our tests of r²SCAN on nine mostly stiff crystals without moments, the gap's dE/d ln V was on average 1.0 eV from the measured one and its dE/dP 7 meV per GPa, though a soft crystal's error per GPa can be many times that, and those tests say nothing of a magnet's slopes."}, "notes": ["The remaining notes are on the crystal's structure and ground state.", "r²SCAN binds monovalent Cu in oxides too weakly against divalent Cu and the metal, by about 0.1 eV for each Cu atom in our test against measurement. So it makes Cu₂O unstable against CuO and Cu, though the real one is stable.", "Without a U, the gap in r²SCAN+rVV10 of a compound with moments on an open d shell can be several times too narrow.", "r²SCAN+rVV10 can choose the wrong magnetic order, or give one to a crystal that really has none."], "caution": "Some of these results are doubtful; see the notes after them.", "structure": {"cell": {"a": 10.708, "b": 7.489, "c": 7.328, "beta": 93.03}, "sites": [["Cu", "4e", 0.0349, 0.1884, 0.0663], ["H", "4e", 0.1786, 0.0739, 0.3057], ["H", "4e", 0.1728, 0.5604, 0.6412], ["H", "4e", 0.3052, 0.0644, 0.8515], ["H", "4e", 0.3149, 0.6697, 0.3324], ["H", "4e", 0.3779, 0.2596, 0.5984], ["H", "4e", 0.4523, 0.6984, 0.6141], ["C", "4e", 0.3029, 0.5462, 0.2536], ["C", "4e", 0.4033, 0.5238, 0.1205], ["C", "4e", 0.4313, 0.1457, 0.5545], ["C", "4e", 0.4728, 0.6691, 0.0636], ["P", "4e", 0.1444, 0.5462, 0.1563], ["O", "4e", 0.0598, 0.506, 0.3146], ["O", "4e", 0.1193, 0.7281, 0.0645], ["O", "4e", 0.1318, 0.1046, 0.5138], ["O", "4e", 0.1884, 0.0663, 0.1718]], "relaxed_in": "r²SCAN+rVV10", "starting_structure": "a measured one from the Crystallography Open Database"}, "values": {"gap_slope_with_pressure_meV_per_GPa": 14.2, "gap_slope_with_log_volume_eV": -0.43, "least_direct_gap_slope_with_log_volume_eV": -0.16, "log_moment_slope_with_log_volume": 0.01, "hydrostatic_bulk_modulus_GPa": 30.3}, "ground_state": {"method": "r²SCAN+rVV10", "program": "dft", "energy_above_hull_meV_per_atom": 118, "band_gap_eV": 1.36, "magnetic_order": "ferrimagnetic", "kind_of_order_is_decided_in_this_method": false}, "notes_on_the_results": {"notes": ["With 2% less and more volume (steps of 0.02 in ln V), and the shape and atoms relaxed, in the same magnetic order, the pressure changes by +0.64 and −0.57 GPa, which is a bulk modulus of 30.3 GPa. Each 1% of volume changes a by 0.43%, b by 0.23% and c by 0.31%, and the angles too.", "The r²SCAN+rVV10 gap changes by +8 meV when squeezed and by −9 meV when stretched, so dE/d ln V is −0.43 eV and dE/dP is 14.2 meV per GPa.", "The least direct gap changes by +3 meV when squeezed and by −4 meV when stretched, so its dE/d ln V is −0.16 eV and its dE/dP is 5.4 meV per GPa.", "The integral of the spin density's size, which is 0.07 μB per atom, changes by −0.03% when squeezed and by +0.02% when stretched, so d ln m/d ln V is 0.01. The net moment doesn't change.", "A slope of under 1 eV in the volume is within the method's error, so even its sign is unsure.", "The remaining notes are on the crystal's structure and ground state.", "The magnetic order is undecided, since the lowest states are too close to rank with confidence.", "The gap depends on the order: in r²SCAN+rVV10 and on the same k-points, another state, with opposed spins and no net moment, has a gap that is 0.07 eV wider."]}, "run_times": {"this_property": ["r²SCAN+rVV10 relaxation in a fixed cell, 11 runs (64 atoms, 75 k-points, spin-polarised): from 2.6 min (4 steps) to 17 min (7 steps) on 16 vCPUs, summing to 1.8 h.", "r²SCAN+rVV10 single point with band energies, 3 runs (64 atoms, 75 k-points, bands at 52 k-points, spin-polarised): 3.5 to 5.1 min each on 16 vCPUs (Intel Xeon), summing to 13 min.", "Together these used 32 vCPU-hours."]}}